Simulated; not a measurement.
{"material": "an amorphous solid of 64.5% SiO₂, 35.5% Na₂O by moles", "nominal_atomic_percent": {"Na": 23.67, "O": 54.83, "Si": 21.5}, "how_its_cells_were_made": "The learned potential PET-MAD-S 1.6 cooled 6 melts of about 102 atoms (starting temperature 3400 to 4300 K) at 75 to 96 K/ps, with its pressure corrected to DFT's, to 45% of their starting temperature, and then to 300 K in a few ps. VASP, in r²SCAN+rVV10 without spin, then relaxed each glass's atoms and volume at 0 K. Springs kept the hot anions from pairing. So fast a quench leaves more disorder than a real glass has, and the composition may really crystallise or unmix.", "cell": "Number 2 of 6. One cell's values scatter about the glass's.", "atoms_in_the_cell": {"Na": 24, "O": 56, "Si": 22}, "structure": {"method": "A learned potential's quench, last relaxed in r²SCAN+rVV10 by our DFT code.", "cubic_cell_side_angstrom": 11.258, "positions_angstrom": {"Na": [[1.92, 7.08, 6.57], [6.1, 11.04, 9.04], [7.02, 5.28, 4.91], [8.77, 7.95, 9.4], [3.36, 5.83, 10.09], [0.52, 6.02, 1.08], [4.66, 1.78, 4.66], [8.07, 6.93, 2.17], [10.01, 4.19, 2.57], [6.26, 4.54, 9.95], [8.46, 4.73, 0.14], [0.28, 2.81, 11.12], [3.13, 10.41, 5.6], [5.69, 8.43, 3.37], [8.25, 2.53, 8.41], [10.96, 9.32, 0.4], [0.21, 9.26, 4.95], [9.09, 9.52, 3.08], [1.64, 8.13, 2.45], [9.55, 0.32, 9.72], [6.73, 0.11, 2.71], [4.78, 5.31, 7.76], [3.6, 9.02, 0.21], [1.56, 2.62, 4.88]], "O": [[9.76, 0.44, 5.76], [7.46, 6.72, 11.18], [0.87, 3.88, 1.98], [7.09, 0.14, 0.26], [8.53, 9.41, 6.16], [10.95, 7.12, 9.54], [6.45, 2.22, 1.74], [0.05, 1.15, 3.78], [8.75, 0.49, 3.3], [6.89, 4.52, 7.78], [2.89, 4.33, 3.78], [10.62, 4.85, 10.92], [1.13, 7.18, 4.39], [7.71, 2.68, 10.67], [3.7, 0.07, 1.31], [2.69, 1.9, 10.78], [4.85, 7.09, 0.57], [3.64, 8.99, 2.48], [8.03, 6.98, 7.06], [10.32, 6.7, 2.7], [9.99, 7.44, 5.29], [2.26, 7.14, 8.79], [10.59, 2.34, 8.99], [2.99, 1.35, 6.06], [6.26, 9.05, 10.62], [1.52, 0.3, 8.08], [5.47, 6.75, 9.35], [0.03, 9.96, 2.6], [8.96, 4.66, 6.34], [11.14, 3.1, 6.44], [7.48, 7.55, 4.48], [10.87, 4.98, 4.62], [3.05, 5.2, 1.28], [8.06, 0.21, 7.88], [0.26, 4.79, 8.37], [4.59, 5.4, 5.63], [5.48, 3.78, 3.68], [1.17, 0.85, 1.35], [5.28, 1.64, 10.64], [0.94, 9.42, 9.4], [1.46, 9.34, 6.7], [7.8, 4.51, 2.52], [9.04, 5.48, 8.93], [4.7, 6.17, 3.07], [8.9, 9.65, 10.89], [3.92, 1.32, 8.54], [4.84, 10.97, 3.82], [7.28, 9.26, 1.83], [5.57, 4.59, 1.14], [4.17, 3.85, 9.57], [10.42, 10.29, 7.81], [2.25, 11.08, 3.49], [3.17, 2.55, 2.01], [1.87, 2.83, 8.01], [1.53, 7.82, 0.09], [9.45, 2.79, 4.53]], "Si": [[8.15, 5.42, 7.57], [6.71, 1.72, 0.17], [7.47, 9.77, 0.33], [0.28, 3.18, 8.05], [4.02, 2.32, 9.85], [1.22, 7.82, 9.76], [4.56, 5.82, 1.49], [2.71, 1.33, 1.03], [2.58, 1.42, 7.59], [0.81, 10.11, 7.92], [10.59, 5.52, 9.5], [4.36, 4.96, 4.16], [10.93, 6.6, 4.18], [9.72, 1.17, 4.31], [9.11, 10.75, 6.93], [2.4, 3.99, 2.23], [0.79, 0.08, 2.78], [10.1, 3.91, 5.52], [6.1, 7.36, 10.65], [3.69, 10.53, 2.8], [6.42, 3.76, 2.29], [8.45, 7.84, 5.7]]}}, "density": {"method": "The volume that VASP's r²SCAN+rVV10 gave after the learned potential's quench.", "known_error": "It was 4% from the measured density (root mean square) in 45 oxide glasses and dense films.", "g_per_cm3": 2.4}, "thermal_conductivity": {"method": "Calculated by the harmonic theory of Allen and Feldman, in r²SCAN+rVV10 without spin, by our plane-wave PAW DFT code. That relaxed the cell's atoms again at its volume, to 0.003 eV/Å, and found its force constants by perturbation theory, at 500 eV and Γ. They were interpolated to 4×4×4 wavevectors, with the long-ranged forces of the Born charges. A mode's diffusivity sums its couplings to the others by the heat flux, and we gave that sum's delta function a Gaussian's standard deviation of 1.1 meV, which is four spacings of the lower half of the modes. The modes have Bose–Einstein statistics, and the structure is frozen at every temperature. Anharmonicity, the long free paths of sound waves, any electrons' heat and a film's interfaces are left out.", "known_error": "It usually reads low, and it failed its check on films. For about 55 bulk oxide glasses at room temperature, it gave a median 0.8 of the measured value, and 0.65 to 1.1 for eight in ten. About a quarter of those were measured as diffusivities, which we multiplied by our own heat capacities. For 19 oxide and nitride films the median was 0.8 too, but that range was 0.5 to 1.6, and it predicted the changes between one laboratory's films no better than assuming none. In–Zn and In–Ga–Zn oxides read 0.45 to 0.75, and no oxide of Hf or Zr could be checked. Other temperatures are nearly unchecked, and the cold values can be much lower still, as Si₃N₄'s was at 100 K.", "cautions": ["Some of these results are doubtful; see the notes after them."], "at_300_k_w_per_m_k": 0.731, "along_x_y_and_z_at_300_k_w_per_m_k": [0.642, 0.858, 0.693], "by_temperature_w_per_m_k": {"100 K": 0.449, "150 K": 0.572, "200 K": 0.646, "250 K": 0.696, "300 K": 0.731, "400 K": 0.779, "500 K": 0.81, "600 K": 0.83}, "notes_on_the_results": {"cautions": ["In this cell, some interpolated modes away from Γ are imaginary, and are left out."]}}, "dielectric_response": {"method": "Perturbation theory in r²SCAN+rVV10 by our DFT code, on a shifted 2×2×2 mesh, with the ions' part from the harmonic modes at Γ. One soft mode can dominate that part in a cell.", "known_error": "These weren't themselves checked against measurements. In 356 oxide cells both constants were a median 2% above those of a method in VASP, whose static constant erred by about 25% against measured oxides. That one was 1.6 to 1.8 times too high for five of nine films with much La or Zr, and only 0.4 to 0.6 of the four highest measured constants, those of Nb₂O₅, SrTa₂O₆, LaLuO₃ and a bismuth borate.", "electronic_dielectric_constant": 2.23, "static_dielectric_constant": 6.4, "mean_born_charges_e": {"Na": 1.05, "O": -1.59, "Si": 2.9}}, "run_times": ["r²SCAN+rVV10 relaxation, perturbation theory with a field and Allen–Feldman sums in our DFT code (102 atoms): 502 s on 16 vCPUs (AMD EPYC)."]}